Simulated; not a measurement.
{"formula": "Ta6CoRh5", "space_group": "Immm", "property": "orbital make-up of the electronic states", "method": {"name": "r²SCAN, with Löwdin's projections of the states", "program": "our DFT code", "known_error": "In our tests on 61 crystals, our DFT code and VASP agreed within 0.05 eV on a centre and 1 point on a share nine times in ten, but another choice of orbitals often changes a share by 10 to 60% of itself, and typically moves a centre by 0.1 eV, or by 0.3 for an early metal's d and 0.7 for a metal's p."}, "notes": ["Our DFT code projects the states on free atoms' orbitals, made orthogonal by Löwdin's method, and our own script averages over energy, so counts and shares are approximate.", "A shell's centre is the mean energy of the middle 80% of its filled states, over all its element's atoms, and its marks are the means around their 10% and 90% points. Its count includes its share of the bonds, so a formally empty shell has one too.", "Energies are from the Fermi level, and states are counted down to −12 eV, or −17 for Ta 5d. A shell may have gaps between its marks, so its centre is a mean and needn't be a level. Weight in a distant band can pull a mark far out, and the centre too.", "Densities of states are of both spins, and are converged to about 5%, except beside narrow peaks and in dips. Those at the Fermi level are averaged over about 0.1 eV, so beside a steep edge they take in its tail.", "The rest of the states lies in shells that aren't named, such as most elements' outer s, or in no orbital, as between the atoms. Most metals' empty p shells aren't projected on, so their neighbours' counts and shares take in part of that weight.", "These states are calculated without spin–orbit coupling, which would split Ta 5d.", "The remaining notes are on the crystal's structure and ground state.", "r²SCAN puts the magnetic metals Cr, Fe and Co too low in energy beside many of their compounds, so one that has been made can seem unstable, most of all where that element is among its competing phases.", "r²SCAN can give a metal moments that are too large, or that the real one lacks, and can choose the wrong order."], "caution": "The crystal's structure or ground state is in some doubt; see the notes after the results.", "values": {"filled_shells": {"Ta 5d": {"electrons_per_atom": 3.9, "centre_eV": -2.67, "lower_mark_eV": -5.1, "upper_mark_eV": -0.4}, "Co 3d": {"electrons_per_atom": 7.8, "centre_eV": -2.12, "lower_mark_eV": -3.9, "upper_mark_eV": -0.8}, "Rh 4d": {"electrons_per_atom": 8.2, "centre_eV": -3.23, "lower_mark_eV": -5.0, "upper_mark_eV": -1.3}}, "states_at_the_fermi_level_per_eV_per_atom": 0.76, "mean_states_per_eV_per_atom_in_ranges_from_the_fermi_level": {"−1.5 to 0 eV": 0.94, "−0.3 to 0 eV": 0.79, "0 to 0.3 eV": 0.73, "0 to 1.5 eV": 0.67}, "shares_at_the_fermi_level_percent": {"Ta 5d": 60, "Rh 4d": 22, "Co 3d": 6, "the rest": 12}, "states_at_the_fermi_level_per_eV_per_atom_of_its_element": {"Ta 5d": 0.91, "Co 3d": 0.55, "Rh 4d": 0.39}}, "structure": {"cell": {"a": 4.032, "b": 7.573, "c": 12.101}, "sites": [["Ta", "4g", 0, 0.2422, 0], ["Ta", "8l", 0, 0.2541, 0.3347], ["Co", "2b", 0, 0.5, 0.5], ["Rh", "2c", 0.5, 0.5, 0], ["Rh", "4i", 0, 0, 0.167], ["Rh", "4j", 0.5, 0, 0.3344]], "relaxed_in": "r²SCAN", "starting_structure": "a calculated one from the Alexandria database"}, "ground_state": {"method": "r²SCAN", "program": "our DFT code", "energy_above_hull_meV_per_atom": 58, "magnetic_order": "ferromagnetic", "kind_of_order_is_decided_in_this_method": false}, "notes_on_the_results": {"notes": ["Within 1.5 eV of the Fermi level the density of states, per eV and atom and averaged over about 0.1 eV, is highest (1.08) at −0.90 eV. Within 1.5 eV of the Fermi level it is lowest (0.59) at +1.05 eV.", "The remaining notes are on the crystal's structure and ground state.", "The magnetic order is undecided, since the lowest states are too close to rank with confidence."]}, "run_times": {"this_property": ["Our DFT code, r²SCAN single point with density of states (12 atoms, 10×10×10 k-mesh, 18×18×18 k-mesh for the density of states, spin-polarised): 9.1 min on 16 vCPUs (Intel Xeon)."]}}